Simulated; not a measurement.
{"formula": "LiBeBO3", "space_group": "P-1", "property": "band gap", "method": {"name": "HSE06, without phonons or spin–orbit coupling, but for the values that name the coupling", "program": "dft"}, "notes": ["HSE06's band edges were sought on its k-mesh, at points where the ground state's bands lie at or near their edges, and where its own levels pointed to a narrower gap. So a place that symmetry doesn't fix is usually taken from those bands, and is only rough.", "Coordinates of k are in the reciprocal axes of the conventional cell."], "values": {"band_gap_eV": 8.15, "gap_type": "indirect", "valence_top_at": "near k = (−0.25, 0.25, 0.08)", "conduction_bottom_at": "Γ", "least_direct_gap_eV": 8.3, "least_direct_gap_at": "Γ", "band_gap_with_spin_orbit_eV": 8.15}, "structure": {"cell": {"a": 4.605, "b": 4.667, "c": 5.852, "alpha": 68.28, "beta": 72.18, "gamma": 61.13}, "sites": [["Li", "2i", 0.2439, 0.13, 0.1617], ["Be", "2i", 0.142, 0.2733, 0.6567], ["B", "2i", 0.4293, 0.5979, 0.7312], ["O", "2i", 0.1692, 0.9016, 0.7403], ["O", "2i", 0.2433, 0.4223, 0.3399], ["O", "2i", 0.3756, 0.3108, 0.7927]], "relaxed_in": "r²SCAN", "starting_structure": "a measured one from the Crystallography Open Database"}, "ground_state": {"method": "r²SCAN", "program": "dft", "energy_above_hull_meV_per_atom": 10, "band_gap_eV": 6.97, "magnetic_order": "none"}, "notes_on_the_results": {"notes": ["Spin–orbit coupling doesn't change the gap in r²SCAN on this structure, and so is taken not to change HSE06's."], "on_the_method": {"known_error": "In our tests on 19 crystals other than halides to which it gave over 6 eV, HSE06 missed the measured gap, mostly an edge of absorption, by 0.65 eV on average, and was usually too narrow."}}, "run_times": {"this_property": ["HSE06 single point with band energies (12 atoms, 48 k-points, bands at 2 k-points): 31 s on 16 vCPUs (Intel Xeon).", "r²SCAN+SOC single point with band energies (12 atoms, 100 k-points, with a search for the band edges): 94 s on 16 vCPUs (AMD EPYC).", "Together these used 33 vCPU-minutes.", "Of these, the runs added for a study of the band edges with spin–orbit coupling used 25 vCPU-minutes."]}}